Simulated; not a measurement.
{"material": "amorphous Bi₅₈W₁₈Nb₁₂Ta₁₂ oxide", "family": "optical oxide films and glasses", "design": {"base": "Bi", "second": "Ta", "second_percent": 12, "third": "Nb", "third_percent": 12, "fourth": "W", "fourth_percent": 18}, "nominal_atomic_percent": {"Bi": 19.27, "Nb": 3.99, "O": 66.78, "Ta": 3.99, "W": 5.98}, "method": "One cell of this glass, which learned potentials quenched from the melt and DFT then relaxed. One cell's values scatter about the glass's. Springs kept the hot anions from pairing. So fast a quench leaves more disorder than a real glass has, and the composition may really crystallise or unmix. VASP then calculated the cells in r²SCAN+rVV10 at one k-point, without spin. A learned potential proposes how the ions follow a strain or a field, and directions in which it slides are pinned. That can leave one cell's modulus a fifth too high. The moduli are Voigt's averages, an upper bound. Neighbours are counted within 1.32 times the cation's usual distance to its three nearest anions, and their means are over the cations. The mean bond length averages each kind of bond's median. The formation energy is from the elements' crystals and molecules, with no correction. The electrons' responses are plain r²SCAN's. The spectrum is of independent electrons on a finer mesh, with the empty bands raised by HSE06's shift. Tauc's line is fitted where α is 30,000 to 200,000 per cm, and no gap is given where it ends well below the cells' lowest transitions. The index is at 633 nm, from ε∞ in a finite field, with that spectrum's dispersion.", "check_against_measurements": {"summary": "Against measurements on dense films and bulk glasses of oxides and oxynitrides, this method's mean error, and its root-mean-square error in a change, were: density 1% low and 5% (45 cases); Young's modulus 18% low and 21% (29 cases); index 1% high and 3% (34 cases); dielectric constant κ 3% low and 37% (76 cases); Tauc gap 13% low and 23% (31 cases, and 1 with no value). Over amorphous materials of all sorts, they were 1% high and 2% for 50 bond lengths, and 1% high and 13% for 53 coordination numbers. No formation energy or thermal conductivity was compared.", "properties": {"density": {"bar": "met", "least_change_taken_as_resolved": "12%"}, "Young's modulus": {"bar": "missed, with an error in a change of 21% (23% among films), against a bar of 11% and 64% for predicting no change", "least_change_taken_as_resolved": "26%"}, "refractive index": {"bar": "missed, with an error in a change of 4.1% among films, against a bar of 3.5% and 19% for predicting no change", "least_change_taken_as_resolved": "7%"}, "dielectric constant κ": {"bar": "missed, with an error in a change of 37% (45% among films), against a bar of 15% and 90% for predicting no change", "least_change_taken_as_resolved": "57%"}, "Tauc gap": {"bar": "missed, with an error in a change of 23%, against a bar of 9% and 39% for predicting no change", "least_change_taken_as_resolved": "26%"}, "mean bond length": {"bar": "missed, with an error in a change of 2.7% among films, against a bar of 2% and 22% for predicting no change", "least_change_taken_as_resolved": "4%"}, "mean coordination number": {"bar": "missed, with an error in a change of 13% (15% among films), against a bar of 10% and 69% for predicting no change", "least_change_taken_as_resolved": "17%"}}}, "atoms_in_the_cell": {"Bi": 20, "Nb": 4, "O": 68, "Ta": 4, "W": 6}, "density_g_per_cm3": 7.774, "youngs_modulus_gpa": 52.44, "mean_coordination": 5.618, "mean_bond_length_angstrom": 2.162, "formation_energy_ev_per_atom": -2.028, "bulk_modulus_gpa": 42.034, "shear_modulus_gpa": 20.293, "electronic_dielectric_constant": 4.808, "hse06_gap_between_levels_at_gamma_ev": 3.374, "failures": [], "structure_from_the_learned_potential": {"cubic_cell_side_angstrom": 12.141, "positions_angstrom": {"Bi": [[2.518, 4.52, 10.193], [11.804, 9.303, 7.813], [4.356, 9.626, 3.46], [1.332, 2.206, 5.046], [5.597, 8.08, 9.07], [6.191, 3.533, 6.349], [8.86, 2.576, 4.085], [8.575, 6.295, 5.843], [5.526, 5.495, 11.675], [8.01, 11.323, 1.869], [4.991, 0.8, 3.996], [8.707, 6.888, 2.457], [7.68, 11.235, 8.096], [0.815, 5.685, 7.1], [1.557, 0.282, 1.832], [11.761, 5.531, 11.878], [0.771, 8.838, 0.99], [9.828, 0.545, 11.028], [1.062, 11.383, 10.421], [4.258, 10.436, 0.097]], "Nb": [[6.863, 8.713, 0.467], [9.866, 9.493, 10.83], [6.569, 2.449, 9.794], [4.742, 2.219, 0.758]], "O": [[11.783, 2.824, 7.35], [8.649, 11.069, 9.929], [9.735, 0.216, 3.905], [0.028, 10.933, 3.192], [2.948, 6.321, 6.727], [7.596, 7.043, 4.15], [11.936, 7.454, 6.971], [10.164, 8.693, 9.172], [4.656, 8.403, 6.926], [10.113, 4.781, 7.213], [8.081, 9.168, 1.999], [6.964, 6.911, 1.114], [5.925, 11.065, 3.446], [9.405, 2.042, 6.178], [10.971, 3.255, 3.988], [7.952, 2.4, 11.035], [9.072, 1.922, 1.255], [5.383, 1.763, 11.175], [6.552, 1.937, 4.965], [4.997, 8.998, 1.533], [4.459, 10.933, 5.862], [1.222, 3.865, 2.844], [0.336, 3.964, 10.044], [2.623, 9.01, 11.844], [8.062, 3.252, 8.27], [3.962, 4.093, 0.132], [10.65, 10.153, 5.554], [9.529, 11.023, 0.254], [6.975, 0.874, 8.8], [3.851, 3.192, 2.409], [3.225, 1.176, 0.572], [8.263, 8.556, 11.304], [0.714, 5.472, 4.905], [9.327, 4.539, 11.892], [11.59, 5.774, 1.889], [3.624, 8.882, 9.187], [2.151, 2.976, 8.584], [2.994, 5.976, 2.199], [0.11, 1.216, 10.768], [5.983, 4.286, 9.976], [1.093, 7.122, 11.744], [10.136, 5.964, 4.307], [4.642, 4.711, 5.254], [8.554, 4.37, 2.335], [3.142, 1.651, 6.211], [1.316, 0.736, 8.489], [5.545, 8.674, 11.2], [3.078, 10.9, 2.01], [6.491, 3.679, 0.692], [0.987, 9.021, 9.526], [3.829, 6.525, 10.546], [6.634, 10.727, 0.399], [11.152, 11.017, 10.15], [5.779, 1.283, 1.989], [6.118, 6.218, 6.821], [4.588, 7.381, 4.407], [0.71, 10.854, 0.345], [4.765, 2.246, 8.527], [1.586, 6.302, 9.274], [1.478, 4.45, 0.206], [7.938, 4.311, 5.352], [11.046, 8.64, 11.995], [2.297, 0.958, 3.734], [0.035, 0.508, 5.513], [10.346, 2.157, 9.157], [5.95, 10.09, 8.483], [2.186, 9.801, 6.886], [3.692, 11.665, 8.374]], "Ta": [[2.314, 7.829, 10.263], [3.208, 1.382, 8.022], [0.252, 2.296, 9.12], [11.611, 4.993, 3.641]], "W": [[11.169, 11.502, 4.549], [4.554, 6.427, 5.882], [9.766, 3.085, 7.59], [2.595, 4.373, 1.766], [8.337, 3.474, 0.746], [3.854, 10.084, 7.289]]}}, "structure_relaxed_by_dft": {"cubic_cell_side_angstrom": 11.683, "positions_angstrom": {"Bi": [[2.746, 3.925, 10.05], [11.379, 8.787, 7.257], [4.601, 9.247, 2.846], [0.888, 1.733, 5.325], [6.055, 7.888, 8.629], [5.636, 4.095, 6.593], [7.915, 2.81, 4.319], [8.707, 6.569, 5.765], [5.071, 5.8, 0.311], [7.467, 11.521, 2.26], [4.325, 1.152, 4.425], [8.535, 6.818, 2.369], [7.099, 11.508, 7.173], [0.908, 5.578, 6.85], [1.508, 11.613, 2.098], [11.297, 5.096, 11.345], [1.282, 8.286, 0.845], [8.677, 0.186, 10.206], [1.158, 10.681, 10.089], [4.829, 10.966, 10.932]], "Nb": [[7.119, 8.895, 0.113], [9.784, 8.333, 10.144], [6.171, 2.709, 9.69], [4.735, 2.161, 1.207]], "O": [[11.069, 2.572, 7.115], [8.734, 10.853, 8.304], [8.638, 11.632, 4.369], [11.141, 10.762, 2.979], [2.403, 6.74, 5.705], [7.532, 7.252, 4.085], [11.181, 6.971, 6.176], [9.681, 7.785, 8.383], [4.052, 8.862, 5.375], [9.693, 4.825, 7.287], [7.847, 9.273, 1.808], [6.749, 7.029, 0.966], [5.772, 10.999, 3.46], [8.618, 2.024, 6.335], [10.133, 2.958, 4.138], [7.564, 2.536, 10.939], [8.889, 2.156, 1.516], [5.007, 1.735, 11.017], [5.935, 2.287, 5.508], [5.191, 9.211, 0.721], [4.174, 11.585, 6.302], [0.846, 2.96, 2.884], [0.616, 3.793, 9.3], [2.326, 8.669, 10.724], [7.441, 3.398, 8.295], [3.655, 3.743, 0.576], [9.862, 9.096, 5.099], [8.914, 9.82, 11.081], [6.681, 0.745, 9.099], [3.514, 2.781, 2.755], [3.772, 0.537, 1.295], [8.0, 7.613, 10.543], [0.705, 4.531, 4.93], [9.053, 4.681, 11.593], [11.154, 5.138, 1.805], [3.898, 8.38, 8.219], [2.195, 1.749, 9.409], [2.221, 5.456, 2.316], [11.361, 0.656, 10.01], [5.466, 4.363, 10.153], [2.019, 6.003, 10.861], [9.898, 5.81, 4.159], [4.199, 4.735, 4.991], [8.144, 4.574, 2.48], [3.012, 2.156, 6.08], [1.249, 0.911, 7.429], [6.212, 9.483, 10.048], [2.487, 9.693, 2.177], [6.177, 3.897, 0.954], [1.17, 7.492, 8.367], [4.653, 7.023, 10.183], [6.813, 11.2, 0.113], [11.187, 9.566, 9.499], [6.156, 1.754, 2.334], [5.405, 6.691, 6.342], [4.419, 6.978, 3.398], [0.516, 10.216, 0.392], [4.605, 2.395, 8.324], [3.038, 5.517, 8.411], [1.225, 3.534, 0.276], [7.531, 4.573, 5.539], [10.914, 7.359, 11.323], [2.097, 0.294, 4.136], [11.18, 11.535, 5.726], [9.825, 2.489, 9.218], [5.833, 9.725, 7.345], [2.049, 9.803, 7.0], [3.711, 11.182, 8.616]], "Ta": [[2.737, 7.112, 9.421], [3.239, 1.157, 7.792], [0.22, 2.007, 8.798], [11.086, 4.442, 3.604]], "W": [[10.191, 10.733, 4.501], [4.093, 6.529, 5.105], [9.232, 3.157, 7.612], [2.136, 3.786, 1.879], [8.05, 3.573, 0.893], [3.811, 9.785, 6.897]]}}, "run_times": ["melt and quench on the learned potential PET-MAD-S 1.6 (with VASP's single points, to correct its pressure), 6 runs (97 to 102 atoms): 7,052 to 8,454 s each on 4 vCPUs (AMD EPYC).", "r²SCAN+rVV10 relaxation in VASP, 6 runs (97 to 102 atoms): 457 to 2,827 s each on 16 vCPUs (AMD EPYC, Intel Xeon).", "r²SCAN response to a field in VASP, 2 runs (102 atoms): 2,267 to 8,004 s each on 16 vCPUs (AMD EPYC).", "r²SCAN response to a field in VASP (again, by damped steps, as the Born charges had missed their sum rule) (102 atoms): 5,253 s on 16 vCPUs (AMD EPYC).", "r²SCAN+rVV10 force constants in VASP (102 atoms): 822 s on 16 vCPUs (AMD EPYC).", "r²SCAN+rVV10 elastic constants in VASP, 4 runs (97 to 102 atoms): 723 to 1,968 s each on 16 vCPUs (AMD EPYC, Intel Xeon).", "HSE06 levels in VASP, 4 runs (97 to 102 atoms): 267 to 430 s each on 16 vCPUs (AMD EPYC, Intel Xeon).", "r²SCAN optical spectrum in VASP, 4 runs (97 to 102 atoms): 733 to 1,125 s each on 16 vCPUs (AMD EPYC).", "r²SCAN response to a field in VASP, with no result, 2 runs: 6,127 to 8,034 s each on 16 vCPUs (AMD EPYC).", "r²SCAN+rVV10 elastic constants in VASP, with no result: 1,253 s on 16 vCPUs (AMD EPYC).", "r²SCAN response to a field in VASP (again, by damped steps, as the Born charges had missed their sum rule), with no result: 4,480 s on 16 vCPUs (AMD EPYC)."]}